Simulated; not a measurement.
{"formula": "Zn2In2O5", "space_group": "R3m", "property": "second-order optical susceptibility", "method": {"name": "r²SCAN perturbation theory to third order, for the electrons at low frequency with the ions held", "program": "The DFT code, with our own scripts for the figures over directions", "known_error": "In our tests on CdTe, ZnGeP₂, GaAs and ZnO, whose gaps in r²SCAN are under 1.5 eV, the largest entries were 1.2, 1.2, 1.35 and 3.2 times those measured with infrared light (ZnO's by Zu et al., arXiv:2304.14532), and a smaller entry was far rougher."}, "notes": ["The response has local fields but no excitons, and keeps r²SCAN's own gap, which is about 1.3 eV on its k-mesh, though a mesh can miss the band edges.", "d is half of χ⁽²⁾, in Voigt's notation with x along a and z along c. Symmetry, and Kleinman's at low frequency, gives the entries that aren't listed, and all change sign in the inverted crystal.", "A powder's d is Kurtz and Perry's root mean square over orientations, which ignores phase matching. The largest d is a size, without its sign.", "Miller's ratio is the powder's d over the cube of the mean linear susceptibility.", "r²SCAN can make the gap of an oxide of Zn far too narrow and the electrons' response too large, as in our tests it made ZnO's d₃₃ three times what Zu et al. (arXiv:2304.14532) measured.", "The remaining notes are on the crystal's structure and ground state.", "The gap of an oxide of Zn, Cd, In or tetravalent Sn in r²SCAN is often half the real one."], "values": {"powder_d_pm_per_V": 1.25, "largest_d_with_pump_and_harmonic_polarised_alike_pm_per_V": 1.56, "light_polarised_for_that_d": "at θ = 86° from z and φ = 30° from x", "d_pm_per_V": {"d22": 1.55, "d33": -1.42, "d31": -0.11}, "refractive_indices_for_light_polarised": {"across c": 2.117, "along c": 2.088}, "miller_ratio_pm_per_V": 0.031}, "measured": ["Measured on Zn2In2O5 (phase not stated): refractive index 2.4 (film, approximate value)."], "structure": {"cell": {"a": 3.433, "c": 34.108}, "sites": [["Zn", "3a", 0, 0, 0], ["Zn", "3a", 0, 0, 0.1592], ["In", "3a", 0, 0, 0.4132], ["In", "3a", 0, 0, 0.5793], ["O", "3a", 0, 0, 0.0805], ["O", "3a", 0, 0, 0.2165], ["O", "3a", 0, 0, 0.3495], ["O", "3a", 0, 0, 0.4772], ["O", "3a", 0, 0, 0.9429]], "relaxed_in": "r²SCAN", "starting_structure": "a calculated one from the Alexandria database"}, "ground_state": {"method": "r²SCAN", "program": "dft", "energy_above_hull_meV_per_atom": 94, "magnetic_order": "none"}, "run_times": {"this_property": ["r²SCAN DFPT Raman tensors and χ⁽²⁾ with their ground state (9 atoms, 100 k-points, 675-point k-mesh for the density and further k-points of its own for the field's response): 5.2 min on 16 vCPUs (AMD EPYC)."]}}